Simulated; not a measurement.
{"formula": "CaPdCd2", "space_group": "Pnma", "property": "electric field gradients and quadrupole couplings", "method": {"name": "r²SCAN", "program": "our DFT code", "known_error": "In our tests on 74 crystals, 83 quadrupole couplings of various elements lay typically 10% from the measured ones, and within 25% four times in five, though small ones can be far off."}, "notes": ["The gradients are for atoms at rest. Vzz is the tensor's principal value of largest size. A coupling is the size of eQVzz/h, for the isotope's tabulated quadrupole moment Q (Stone, IAEA, INDC(NDS)-0833, 2021).", "The gradient at Pd is what is left of large parts that cancel. In our repeats of gradients over 0.3 × 10²¹ V/m² that passed our other checks, our DFT code's and VASP's sizes differed by over a quarter at 3 of 36 sites of Pd and 12 of 55 of Pt."], "caution": "Some of these results are doubtful; see the notes after them.", "values": {"sites": {"Ca": {"Vzz_1e21_V_per_m2": 2.79, "asymmetry": 0.8, "Vzz_axis": "along b", "isotope": "43Ca", "quadrupole_coupling_size_MHz": 2.76, "highest_NQR_line_MHz": 0.55}, "Pd": {"Vzz_1e21_V_per_m2": 8.47, "asymmetry": 0.29, "isotope": "105Pd", "quadrupole_coupling_size_MHz": 135, "highest_NQR_line_MHz": 39.9}, "Cd": {"Vzz_1e21_V_per_m2": 10.6, "asymmetry": 0.77}}}, "structure": {"cell": {"a": 7.958, "b": 8.117, "c": 5.533}, "sites": [["Ca", "4c", 0.0344, 0.25, 0.1008], ["Pd", "4c", 0.3788, 0.25, 0.882], ["Cd", "8d", 0.1724, 0.0555, 0.5944]], "relaxed_in": "r²SCAN", "starting_structure": "a calculated one from the Materials Project"}, "ground_state": {"method": "r²SCAN", "program": "our DFT code", "energy_above_hull_meV_per_atom": 0, "magnetic_order": "none"}, "notes_on_the_results": {"notes": ["At Pd and Cd, a coarser mesh of k-points may change the gradient by up to a quarter, or by 0.04 × 10²¹ V/m² where it is small."]}, "run_times": {"this_property": ["Our DFT code, r²SCAN single point with electric field gradients, 2 runs (16 atoms): 19 s (250 k-points) and 31 s (540 k-points) on 16 vCPUs (AMD EPYC)."]}}